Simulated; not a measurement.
{"formula": "Rb2NaPuBr5", "space_group": "Cmc2_1", "property": "electric field gradients and quadrupole couplings", "method": {"name": "r²SCAN+U (U = 1 eV on Pu)", "program": "dft", "known_error": "In our tests on 74 crystals, none a known magnet or with a U, 83 quadrupole couplings lay typically 10% from the measured ones, but small ones can be far off, and in four salts with nearly degenerate d orbitals Fe's Mössbauer splittings were mostly 1.6 to 3 times too large."}, "notes": ["The gradients are for atoms at rest. Vzz is the tensor's principal value of largest size. A coupling is the size of eQVzz/h, for the isotope's tabulated quadrupole moment Q (Stone, IAEA, INDC(NDS)-0833, 2021). A site's number counts its element's sites in the structure's order.", "Spin–orbit coupling is left out, which can move the gradients at and beside Pu. In our tests it moved some heavy elements' by next to nothing, and Bi's in Bi₂Se₃ by over half.", "The gradients are those of the magnetic state, whose order, uneven filling of the orbitals or slight distortion can give a site a gradient or an asymmetry that the structure's symmetry forbids. Where it makes a site's atoms differ, the largest is given. An NQR line leaves out the hyperfine field of that order, which would split it.", "The remaining notes are on the crystal's structure and ground state.", "In our tests, r²SCAN+U put plutonium's dihalides, Pu₂Cl₅ and Pu₂Br₅ 40 to 110 meV per atom below mixtures of the metal and the trihalide. That is doubtful, since a study of the phase diagram of Pu and PuCl₃ found no lower chloride (Los Alamos report LADC-5728).", "The ground state's two gaps alone don't show whether spin–orbit coupling has inverted the bands.", "With spin–orbit coupling a gap in r²SCAN+U is usually too narrow, unless the bands are inverted, so it needn't be nearer the real one than the gap without.", "r²SCAN+U can choose the wrong magnetic order, or give one to a crystal that really has none."], "caution": "Some of these results are doubtful; see the notes after them.", "values": {"sites": {"Rb1": {"Vzz_1e21_V_per_m2": -3.07, "asymmetry": 0.73, "isotope": "87Rb", "quadrupole_coupling_size_MHz": 9.92, "highest_NQR_line_MHz": 5.39}, "Rb2": {"Vzz_1e21_V_per_m2": 1.69, "asymmetry": 0.9, "isotope": "87Rb", "quadrupole_coupling_size_MHz": 5.46, "highest_NQR_line_MHz": 3.07}, "Na": {"Vzz_1e21_V_per_m2": 0.9, "asymmetry": 0.66, "isotope": "23Na", "quadrupole_coupling_size_MHz": 2.27, "highest_NQR_line_MHz": 1.22}, "Pu": {"Vzz_1e21_V_per_m2": null}, "Br1": {"Vzz_1e21_V_per_m2": 4.49, "asymmetry": 0.02, "Vzz_axis": "along b", "isotope": "79Br", "quadrupole_coupling_size_MHz": 33.5, "highest_NQR_line_MHz": 16.8}, "Br2": {"Vzz_1e21_V_per_m2": -6.58, "asymmetry": 0.68, "Vzz_axis": "at 83° to its shortest bond (to Pu)", "isotope": "79Br", "quadrupole_coupling_size_MHz": 49.1, "highest_NQR_line_MHz": 26.4}, "Br3": {"Vzz_1e21_V_per_m2": -4.43, "asymmetry": 0.95, "Vzz_axis": "at 85° to its shortest bond (to Pu)", "isotope": "79Br", "quadrupole_coupling_size_MHz": 33.1, "highest_NQR_line_MHz": 18.9}, "Br4": {"Vzz_1e21_V_per_m2": 5.27, "asymmetry": 0.55, "Vzz_axis": "towards a neighbouring Pu", "isotope": "79Br", "quadrupole_coupling_size_MHz": 39.3, "highest_NQR_line_MHz": 20.6}, "Br5": {"Vzz_1e21_V_per_m2": 1.82, "asymmetry": 0.57, "Vzz_axis": "at 34° to its shortest bond (to Na)", "isotope": "79Br", "quadrupole_coupling_size_MHz": 13.6, "highest_NQR_line_MHz": 7.16}}}, "structure": {"cell": {"a": 4.602, "b": 19.556, "c": 14.343}, "sites": [["Rb", "4a", 0, 0.1054, 0], ["Rb", "4a", 0, 0.1292, 0.3899], ["Na", "4a", 0, 0.482, 0.2211], ["Pu", "4a", 0, 0.2127, 0.6775], ["Br", "4a", 0, 0.062, 0.6302], ["Br", "4a", 0, 0.2803, 0.0356], ["Br", "4a", 0, 0.3045, 0.316], ["Br", "4a", 0, 0.3673, 0.6891], ["Br", "4a", 0, 0.4979, 0.911]], "relaxed_in": "r²SCAN+U (U = 1 eV on Pu)", "starting_structure": "a calculated one from the Alexandria database"}, "ground_state": {"method": "r²SCAN+U", "program": "dft", "energy_above_hull_meV_per_atom": 8, "magnetic_order": "ferromagnetic", "kind_of_order_is_decided_in_this_method": false}, "notes_on_the_results": {"notes": ["In 10²¹ V/m², Vzz comes out as +10.1 (asymmetry 0.30) at Pu. That isn't given as a value, since the f shell may be partly filled, and this calculation can't be relied on for which of its orbitals are filled.", "By Löwdin's projections, Br1's p orbital along the axis of Vzz holds 1.84 electrons, and the two across it 1.89 each on average; Br2's p orbital along the axis of Vzz holds 1.88 electrons, and the two across it 1.81 each on average; Br4's p orbital along the axis of Vzz holds 1.83 electrons, and the two across it 1.90 each on average. These counts move charge from anions to cations, so they compare only between sites with like neighbours, and to about 0.03 electron. In our tests an imbalance of under 0.2 electron followed the gradient poorly.", "Where the asymmetry is near 1, Vzz's sign and axis say little.", "The remaining notes are on the crystal's structure and ground state.", "The crystal's relaxation moved far from the starting structure.", "The lowest calculated mixture of competing phases rests on the fitted energy of Pu, with which that metal's compounds can be off by 1 eV for each of its atoms. Alloys and other metal-rich compounds of Pu are left out in r²SCAN+U, and one of them might lower the mixture.", "The ground state's moments on plutonium are the spins alone, without the orbital moments that spin–orbit coupling brings. The real moments on plutonium, and their order, may be quite different, or they may vanish.", "The magnetic order is undecided, since the lowest states are too close to rank with confidence.", "The gap depends on the order: in r²SCAN+U and on the same k-points, another state, with opposed spins and no net moment, has a gap that is 0.08 eV wider.", "The electrons with a U may settle in several states, and this is the lowest that a search found in this cell."]}, "run_times": {"this_property": ["r²SCAN+U single point with electric field gradients (18 atoms, 80 k-points, spin-polarised): 68 s on 16 vCPUs (Intel Xeon).", "r²SCAN+U single point (18 atoms, 80 k-points, spin-polarised): 81 s on 16 vCPUs (Intel Xeon).", "Together these used 40 vCPU-minutes."]}}